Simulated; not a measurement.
{"defect": "a vacancy of O", "passivant": "F", "place": "1.1 Å into the amorphous Al₂O₃ from interface 1, the Ga face, (0001), of Al₀.₂₅Ga₀.₇₅N under Al₂O₃", "stack": "Al₂O₃ on Al₀.₂₅Ga₀.₇₅N(0001)", "series": ["the passivants of one O vacancy (at O164, a vacancy of O) in a stack of Al₂O₃ on Al₀.₂₅Ga₀.₇₅N(0001), by the passivant", "F at the O vacancy of amorphous Al₂O₃ in a stack of Al₂O₃ on Al₀.₂₅Ga₀.₇₅N(0001), by its depth at interface 1, the Ga face, (0001), of Al₀.₂₅Ga₀.₇₅N under Al₂O₃"], "model": "The clean cell has 285 atoms and is 11.5 × 11.5 Å in the plane. It repeats 13 Å of Al₀.₂₅Ga₀.₇₅N and 11 Å of amorphous Al₂O₃, with no vacuum. The cell is a periodic stack of 13 Å of Al₀.₂₅Ga₀.₇₅N(0001), at GaN's r²SCAN lattice in the plane, and 11 Å of amorphous Al₂O₃, of about 3.2 g/cm³. The alloy's Al atoms lie at random, while its band edges are those of an ordered crystal. The channel's two faces have 12 N–Al, 10 Ga–O, 4 Al–O, 3 N–H and 1 Ga–H bonds. The film has just enough oxygen to close every shell. The learned potentials NEP89 and PET-MAD melted the film and cooled it over about 110 ps, with restraints that kept the faces' chosen bonds, the layers and a small dipole, and hindered its crystallising. It was chosen from several such quenches for a clean gap and a weak field in the channel, in r²SCAN, as Al₂O₃ on GaN(0001), whose elements were then changed. r²SCAN made and undid 24 defects in it, to let it settle, and relaxed its atoms and its period. A real interface has many local structures, and this is only one model. The disorder of so small a cell leaves a built-in field of about 0.6 V/nm in the film, in HSE06, which shifts its levels with depth. The Al₂O₃ has partly ordered, following the crystal, with its O in five planes, so it is no true glass, though its band edges are taken as the glass's.", "method": "Plane-wave PAW DFT in our DFT code, with waves that fade out about a cutoff of 510 eV and end at 561, the one k-point (¼, ¼, ¼) and 0.01 eV of Gaussian smearing. The meta-GGA r²SCAN and the screened hybrid HSE06 each relaxed all the atoms, at a fixed lattice. The learned potential PET-MAD, which knows no charge, relaxed 48 starts of the bare defect and 44 with the passivant, and proposed their forms. Rough neutral single points, and then the relaxed states' orbitals, suggested which charges could be stable with the Fermi level between about -0.3 and 5.1 eV on HSE06's scale below. No charge past ±4 was tried, nor past ±2 in a cell that differs from the clean one only by an O atom or an added H. r²SCAN relaxed the likeliest forms, and any that were built by rule, with the charge +2, +1, 0 or −1 when bare and +1, 0 or −1 with the passivant. In each charge that the bare defect or the passivated one held, it also relaxed any new form among the lowest two that another learned potential found from those forms and 32 or more distortions. For the bare and the passivated defect that search had two rounds, whose starts and forms are counted together, repeats included. The second had more and other distortions, and handed up to twice as many forms to r²SCAN. HSE06 relaxed the lowest of them, and further starts. Each charge's lowest state was then solved again with a free spin and a search for lower electronic states. A charge counts only if it stays at the defect, and its periodic images are removed by this study's own solution of Komsa and Pasquarello's model for layered dielectrics. The single points are only of the charges that HSE06 holds. So small a cell can't show a shallow level. A layer's band edges are calculated apart, in the same functional on a k-mesh, and lined up by the potential at its inner atoms. They are the bulk material's, and lack a thin layer's confinement, though a monolayer's are those of the lone sheet. A crystal's have r²SCAN's shift from spin–orbit coupling, which nothing else has, and a glass's lie in the tails of its bands. No energy has vibrations or temperature.", "known_errors": "Against 10 measured activation energies of H₂'s reaction with dangling bonds and of the H's loss, with zero-point terms, HSE06 was 0.35 eV off on average (16% of their size). That missed our marks, but beat predicting no change between like cases. The others' mean misses were: HISS 0.36 eV (17%), r²SCAN 0.39 eV (18%). At the Si and Ge of a channel, its barriers counted from H₂ in the gas were on average 0.33 eV too low (21%), and its energies to free an H atom 0.48 eV too high (18%). Some of the measured barriers count from H₂ dissolved in the oxide, which could move that first error by 0.1 eV (6%) either way. Those are all in Si, SiGe, SiC or SiO₂, and no other material's, passivant's or step's energy was checked. r²SCAN's anharmonic X–H stretches were on average 2.6% from 12 measured ones, some of them on free surfaces. That failed our check, as it did no better between like cases than predicting no change. Against 10 measured levels of dangling bonds at Si and SiC under SiO₂, HSE06 was 0.58 eV off on average (28% of the gap). That failed our check, as it did no better between like cases than predicting no change. On Si its +1/0 levels were on average 0.31 eV too low (28%), and its 0/−1 levels 0.13 eV too high (12%). On SiC those of a C adatom over a second-layer C, which may not be the measured centre, were 2.01 eV too high (62%). On the hollow site, which was tried afterwards, its +1/0 level was 0.43 eV too low (13%), and its 0/−1 level 0.92 eV too high (28%). Against 46 measured levels of main-group defects in bulk crystals, placed in the middle of such stacks' channels, HSE06 gave a value for 43, and was 0.13 eV off on average (7% of the gap). That missed our marks, but beat predicting no change between like cases. Against 24 measured levels of transition metals placed likewise, HSE06 was 0.18 eV off on average (13% of the gap). That passed our check. Against 9 measured levels in insulators, which are less surely assigned, HSE06 gave a value for 7, and was 0.54 eV off on average (8% of the insulator's calculated gap), mostly too low. That missed our marks, but beat predicting no change between like cases. Against 36 measured valence offsets at insulators, HSE06 was 0.73 eV off on average (36% of their size), mostly too low. That missed our marks, but beat predicting no change between like cases. HSE06's isotropic hyperfine couplings were a median of 22% from 9 measured ones. That missed our marks, but beat predicting no change between like cases. This stack's HSE06 barrier for holes from Al₀.₂₅Ga₀.₇₅N into amorphous Al₂O₃, at its (0001) face, is 0.77 eV (77%) under the median of 2 laboratories' measurements. This stack's HSE06 barrier for electrons from Al₀.₂₅Ga₀.₇₅N into amorphous Al₂O₃, at its (0001) face, is 0.64 eV (30%) under one laboratory's measurement. A 4×4 k-mesh moved r²SCAN's formation energies of seven defects by up to 0.03 eV (about 1%) in a stack on Si that is 12 Å wide, and a Si vacancy's by 0.18 eV (about 5%) in one of 11 Å. The search for forms had one round unless the method says two, and it can miss a lower one, above all in a glass. After one round, a harder search put some charge over 0.1 eV lower in r²SCAN in 18 of 70 random defects, by 0.55 eV on average (19% of those formation energies) and up to 1.3. After two, a third round did so in 8 of 50 others, by 0.47 eV on average (23% of those formation energies) and up to 1.0. A state with fewer than two unpaired electrons had our DFT code's light search for lower electronic states, and its standard one lowered none of 180 such states. In 139 defects, VASP's r²SCAN levels on the same structures differed by 0.02 eV on average (0.8% of the first layer's HSE06 gap). In 73 cases drawn at random, a wider search from another seed found a passivated form over 0.1 eV lower in r²SCAN for 21, by up to 3.44 eV (74% of its binding energy). In 69 cases, VASP's r²SCAN binding energy on the same structures differed by 0.03 eV on average (0.5%).", "notes": ["The lone interstitial: In HSE06's charge −1 it brings the new bonds Al173–O243, Al192–O263, Al248–F286 and Al252–F286.", "Bare: No vacancy was annealed. An ionic glass can close up around an ionised one, so charge +2 may reach lower forms, which would raise its levels. In two bulk cells of amorphous IGZO, anneals gained 0.5 to 0.9 eV, though much of that may have been the glass's own ageing.", "Bare: The defect may have further levels in its own layer's wider gap, since a charge whose orbital lies in the bands of Al₀.₂₅Ga₀.₇₅N can't be kept on it here.", "With the passivant: The defect may have further levels in its own layer's wider gap, since a charge whose orbital lies in the bands of Al₀.₂₅Ga₀.₇₅N can't be kept on it here.", "With the passivant: At a level outside the gap of Al₀.₂₅Ga₀.₇₅N, one of the two charges would in time give its carrier to those bands. It stays at the defect here, since this thin cell's gap is wider or its own atoms hold it."], "conventions": "Edges, levels and orbitals count from each functional's own valence edge of Al₀.₂₅Ga₀.₇₅N, where that layer comes nearest to the bare defect, though a lone interstitial inside that layer counts from the edge at its own place. A built-in field makes that edge vary with depth, which moves any energy that changes the charge. A binding energy is what it takes to remove the passivant, and a reaction energy is negative where passivation gives energy off. An energy at an edge or at mid-gap has the Fermi level there in Al₀.₂₅Ga₀.₇₅N, and each defect in its lowest held charge. Atoms keep their numbers in the clean stack, added ones follow those, and z runs across the layers. Each near atom is at its periodic image nearest the defect, so a bond may cross the cell's edge. An IAO charge is an atom's charge in our DFT code's intrinsic atomic orbitals.", "band_edges_eV": {"HSE06": {"Al₀.₂₅Ga₀.₇₅N": {"valence": 0.0, "conduction": 3.71}, "amorphous Al₂O₃": {"valence": -0.31, "conduction": 5.13}}, "HISS": {"Al₀.₂₅Ga₀.₇₅N": {"valence": 0.0, "conduction": 4.6}, "amorphous Al₂O₃": {"valence": -0.53, "conduction": 5.98}}, "TASK": {"Al₀.₂₅Ga₀.₇₅N": {"valence": 0.0, "conduction": 3.67}, "amorphous Al₂O₃": {"valence": -0.16, "conduction": 5.96}}, "r²SCAN": {"Al₀.₂₅Ga₀.₇₅N": {"valence": 0.0, "conduction": 2.89}, "amorphous Al₂O₃": {"valence": -0.05, "conduction": 4.32}}, "G₀W₀ from HSE06, in the bulk crystal, on HSE06's scale, with no like correction to the defect's levels": {"known_error": "G₀W₀'s edges aren't shown to be better than the hybrids'. It has no vertex terms or vibrations, its gap of Si is 1.41 eV, or 26% over the 1.12 measured at room temperature, and a start from r²SCAN made seven crystals' gaps 6 to 15% narrower.", "Al₀.₂₅Ga₀.₇₅N": {"valence": -0.83, "conduction": 3.65}}}, "binding_energy_eV": {"against a free F atom": {"with both in charge +1": {"HSE06": 6.55, "HISS": 6.69, "r²SCAN": 6.78}, "with both in charge 0": {"HSE06": 5.54, "HISS": 5.82, "r²SCAN": 5.83}, "at the valence edge": {"HSE06": 3.94, "HISS": 3.55, "r²SCAN": 4.86}, "at mid-gap": {"HSE06": 5.8, "HISS": 5.85, "r²SCAN": 6.31}, "at the conduction edge": {"HSE06": 5.54, "HISS": 5.92, "r²SCAN": 5.89}}, "against interstitial F, as found at one place 5.2 Å into the amorphous Al₂O₃": {"at the valence edge, where HSE06 gives that the charge −1": {"HSE06": 2.19, "r²SCAN": 2.26}, "at mid-gap, where HSE06 gives that the charge −1": {"HSE06": 2.19, "r²SCAN": 2.26}, "at the conduction edge, where HSE06 gives that the charge −1": {"HSE06": 0.07, "r²SCAN": 0.39}}}, "reaction_energy_at_mid-gap_eV": {"exchanging atoms with F₂ molecules": {"HSE06": -5.02, "HISS": -5.2, "r²SCAN": -5.46}, "from HF, giving off 1/2 H₂": {"HSE06": -2.11, "HISS": -2.16, "r²SCAN": -2.64}}, "effect on the gap of Al₀.₂₅Ga₀.₇₅N": {"bare, it has a deep level in the gap; with the passivant, it has a deep level in the gap": ["HSE06", "HISS", "TASK"], "bare, it has a deep level in the gap; with the passivant, it has the charge +1 across the gap, as a fixed charge or an ionised donor": ["r²SCAN"]}, "lowest_held_charges_as_the_Fermi_level_rises_through_that_gap": {"bare": {"HSE06": ["+2", "0"], "HISS": ["+2", "+1", "0"], "TASK": ["+2", "+1", "0"], "r²SCAN": ["+2", "+1", "0"]}, "passivated": {"HSE06": ["+1", "0"], "HISS": ["+1", "0", "−1"], "TASK": ["+1", "0"], "r²SCAN": ["+1"]}}, "charge_transition_levels_eV": {"bare": {"+2/+1, which are never the lowest together in HSE06": {"HSE06": 2.61, "HISS": 3.14, "TASK": 2.04, "r²SCAN": 1.92}, "+2/0": {"HSE06": 2.61, "HISS": 3.19, "TASK": 2.07, "r²SCAN": 1.96}, "+1/0, which are never the lowest together in HSE06": {"HSE06": 2.6, "HISS": 3.25, "TASK": 2.09, "r²SCAN": 2.0}}, "passivated": {"+1/0": {"HSE06": 3.61, "HISS": 4.12, "TASK": 3.35, "r²SCAN": 2.95}, "0/−1": {"HSE06": 3.91, "HISS": 4.49, "TASK": 3.73, "r²SCAN": 3.3}}}, "agreement_of_the_functionals": {"spread_of_the_binding_energy_at_mid-gap": "0.51 eV, or 9% of HSE06's binding energy", "all_give_the_reaction_with_the_elements_one_sign": true}, "bare_at_mid-gap_in_HSE06": [{"charge": "+2", "net_spin_moment_mu_B": 0, "atoms": [{"atom": "Al211", "bonds_angstrom": {"O165": 1.728, "O267": 1.733, "O161": 1.733, "O232": 1.806}, "bond_angles_degrees": [88.9, 93.8, 102.1, 118.6, 120.5, 134.3], "iao_charge": 1.32, "iao_charge_in_the_clean_stack": 1.29}, {"atom": "Al189", "bonds_angstrom": {"O267": 1.758, "O261": 1.763, "O233": 1.831, "O234": 1.857, "O246": 1.876}, "iao_charge": 1.29, "iao_charge_in_the_clean_stack": 1.25}, {"atom": "Ga149", "bonds_angstrom": {"N134": 1.873, "N131": 1.877, "N133": 1.882}, "bond_angles_degrees": [117.3, 118.6, 121.4], "iao_charge": 0.93, "iao_charge_in_the_clean_stack": 0.94}, {"atom": "Al262", "bonds_angstrom": {"O185": 1.751, "O170": 1.753, "O233": 1.758, "O237": 1.779}, "bond_angles_degrees": [89.8, 95.2, 109.0, 109.2, 113.9, 132.3], "iao_charge": 1.34, "iao_charge_in_the_clean_stack": 1.29}, {"atom": "O267", "bonds_angstrom": {"Al211": 1.733, "Al189": 1.758}, "bond_angles_degrees": [119.5], "iao_charge": -0.9, "iao_charge_in_the_clean_stack": -0.86}], "distances_across_the_defect_angstrom": {"Al211–Al189": 3.02, "Al211–Ga149": 3.99, "Al189–Ga149": 4.62}, "broken_bonds_angstrom": {"Al262–O267": 2.74}, "largest_move_of_a_host_atom_angstrom": {"within 5 Å": 0.61, "beyond": 0.2}, "localised_orbitals": [{"eV": 3.69, "spin": "both", "filling": 0.0, "share_on_the_near_atoms": 0.48, "largest_shares": {"Ga149": 0.2, "N131": 0.06, "N134": 0.05, "N133": 0.05}}], "included_correction_for_periodic_images_eV": 0.39}], "passivated_in_HSE06": [{"charge": "+1", "net_spin_moment_mu_B": 0, "atoms": [{"atom": "F286", "bonds_angstrom": {"Al211": 1.865, "Al189": 1.909}, "bond_angles_degrees": [90.3], "iao_charge": -0.48}], "new_bonds_angstrom": {"Al189–F286": 1.91, "Al211–F286": 1.87}, "largest_move_of_a_host_atom_angstrom": {"within 5 Å": 0.43, "beyond": 0.1}, "included_correction_for_periodic_images_eV": 0.1, "near_atoms_angstrom": {"F286": [0.33, 0.06, -0.27], "Al189": [0.75, -0.31, 1.56], "Al211": [-0.4, 1.7, 0.22], "O161": [-1.89, 1.33, -0.68], "O267": [0.97, 1.57, 1.57], "O246": [-1.05, -0.17, 2.18], "O261": [0.45, -2.06, 1.64], "O234": [2.51, -0.63, 1.17], "Ga149": [1.09, -0.02, -2.69], "O160": [-1.19, -2.62, -0.68], "O165": [0.57, 2.88, -0.63], "N131": [-0.7, -0.48, -3.02], "Al199": [0.21, -3.16, 0.33], "Ga146": [-2.01, 0.86, -2.46], "O232": [-1.59, 2.57, 1.36], "Al255": [-2.05, 1.23, 2.61], "Ga145": [-1.12, -2.32, -2.52]}}, {"charge": "0", "net_spin_moment_mu_B": 1, "atoms": [{"atom": "F286", "bonds_angstrom": {"Al211": 1.797, "Al189": 1.801}, "bond_angles_degrees": [97.6], "iao_charge": -0.48}, {"atom": "Ga149", "bonds_angstrom": {"N134": 1.986, "N131": 1.997, "N133": 2.005}, "bond_angles_degrees": [106.1, 109.0, 112.2], "iao_charge": 0.6, "iao_charge_in_the_clean_stack": 0.94}], "new_bonds_angstrom": {"Al189–F286": 1.8, "Al211–F286": 1.8}, "largest_move_of_a_host_atom_angstrom": {"within 5 Å": 0.31, "beyond": 0.1}, "hirshfeld_spins": {"Ga149": 0.45, "N133": 0.09, "N134": 0.07}, "hyperfine_couplings_MHz": [{"atom": "Ga149", "isotope": "Ga-69", "isotropic": 3394.6, "principal_values": [3297.7, 3300.8, 3585.2]}, {"atom": "F286", "isotope": "F-19", "isotropic": 528.4, "principal_values": [474.7, 476.2, 634.1]}, {"atom": "N133", "isotope": "N-14", "isotropic": 47.5, "principal_values": [43.3, 43.5, 55.6]}, {"atom": "N134", "isotope": "N-14", "isotropic": 40.4, "principal_values": [36.8, 37.0, 47.4]}], "localised_orbitals": [{"eV": 2.77, "spin": "up", "filling": 1.0, "share_on_the_near_atoms": 0.61, "largest_shares": {"Ga149": 0.43, "N133": 0.1, "N134": 0.08, "F286": 0.08}}], "included_correction_for_periodic_images_eV": 0.0}, {"charge": "−1", "net_spin_moment_mu_B": 0, "atoms": [{"atom": "F286", "bonds_angstrom": {"Al189": 1.778, "Al211": 1.784}, "bond_angles_degrees": [100.1], "iao_charge": -0.48}], "new_bonds_angstrom": {"Al189–F286": 1.78, "Al211–F286": 1.78}, "largest_move_of_a_host_atom_angstrom": {"within 5 Å": 0.49, "beyond": 0.1}, "localised_orbitals": [{"eV": 3.16, "spin": "both", "filling": 1.0, "share_on_the_near_atoms": 0.61, "largest_shares": {"Ga149": 0.43, "N133": 0.09, "N134": 0.08}}], "included_correction_for_periodic_images_eV": 0.07}], "higher_forms_with_the_passivant": {"charge +1": {"r²SCAN": [{"eV_higher": 0.77, "net_spin_moment_mu_B": 0, "new_bonds_angstrom": {"Ga149–F286": 1.96, "Al203–O246": 2.09, "Al211–F286": 1.93, "O217–Al276": 1.83}, "broken_bonds_angstrom": {"Al189–O246": 2.5, "O234–Al276": 3.11, "O267–Al275": 2.85}}]}, "charge −1": {"r²SCAN": [{"eV_higher": 0.26, "net_spin_moment_mu_B": 0, "new_bonds_angstrom": {"Ga149–Al189": 2.68, "Al189–F286": 1.81, "Al211–F286": 1.82, "O217–Al276": 2.04, "O246–Al262": 2.25}, "broken_bonds_angstrom": {"Al189–O233": 3.13, "Al189–O246": 3.19, "O237–Al262": 2.43}}, {"eV_higher": 0.9, "net_spin_moment_mu_B": 0, "new_bonds_angstrom": {"Ga149–Al211": 2.44, "O154–Al211": 1.95, "O157–Al276": 1.76, "O161–Al214": 1.93, "Al189–F286": 1.74, "Al211–O234": 2.15, "Al211–F286": 1.87}, "broken_bonds_angstrom": {"O154–Al275": 2.29, "O157–Al200": 2.99, "O161–Al211": 4.46, "Al189–O267": 2.63, "Al211–O232": 3.97, "O234–Al276": 2.98}}]}}, "run_times": ["r²SCAN relaxation in our DFT code, 29 runs (284 to 286 atoms): 55 to 692 s each on 16 vCPUs (AMD EPYC, Intel Xeon).", "search of the defect's forms with the learned potential PET-MAD, 6 runs (284 to 286 atoms): 193 to 492 s each on 16 vCPUs (AMD EPYC, Intel Xeon).", "r²SCAN single point with a search for lower states in our DFT code, 5 runs (284 to 286 atoms): 111 to 381 s each on 16 vCPUs (AMD EPYC, Intel Xeon).", "r²SCAN rough single points on the proposed forms in our DFT code, 14 runs (284 to 286 atoms): 87 to 161 s each on 16 vCPUs (AMD EPYC, AMD EPYC 9755, Intel Xeon, Intel Xeon 6975P-C).", "relaxations with a learned potential, and not DFT, 14 runs (284 to 286 atoms): 8 to 28 s each on one shared H100.", "HSE06 relaxation in our DFT code (285 atoms): 322 s on 16 vCPUs (AMD EPYC).", "HSE06 single point with a search for lower states in our DFT code, 4 runs (284 to 285 atoms): 33 to 46 s each on one H200.", "HSE06 relaxation in our DFT code, 5 runs (284 to 286 atoms): 16 to 22 s each on one H200.", "HISS single point with a search for lower states in our DFT code, 4 runs (284 to 285 atoms): 49 to 111 s each on one H200.", "TASK single point with a search for lower states in our DFT code, 4 runs (284 to 285 atoms): 141 to 551 s each on 16 vCPUs (AMD EPYC, Intel Xeon).", "r²SCAN relaxation in our DFT code, 13 runs (285 atoms): 11 to 22 s each on one H100.", "r²SCAN single point with a search for lower states in our DFT code, 3 runs (285 atoms): 13 to 20 s each on one H100.", "HSE06 relaxation in our DFT code, 3 runs (285 atoms): 15 to 25 s each on one H100.", "HSE06 single point with a search for lower states in our DFT code, 4 runs (285 to 286 atoms): 37 to 46 s each on one H100.", "HISS single point with a search for lower states in our DFT code, 3 runs (285 atoms): 51 to 68 s each on one H100.", "TASK single point with a search for lower states in our DFT code, 3 runs (285 atoms): 12 to 16 s each on one H100."]}